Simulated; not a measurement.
{"reaction": "Ca(OiPr)2 → Ca(OH)(OiPr) + propene", "what": "Loss of an alkene from OiPr in diisopropoxocalcium, in the gas", "ligands": {"OiPr": "isopropoxo", "OH": "hydroxo"}, "about": "Each species is calculated as one uncharged molecule in vacuum, in its lowest form found, whatever its form in a real solid, liquid or vapour. Molecules are chosen to fill series, and some have never been made.", "series": ["Loss of an alkene from OiPr in M(OiPr)2, in the gas", "Loss of an alkene from X in CaX2, in the gas"], "method": {"program": "The DFT code, in Gaussian basis sets, with all electrons and scalar relativity (X2C).", "structures": "Shapes, conformers and spins were searched with the learned potential OrbMol-v2. The lowest few of each spin were then relaxed in PBE0-D3(BJ), which also gave the harmonic vibrations. That used x2c-TZVPPall on C and H, and the energies' basis on other atoms.", "energies": "Single points on those structures, each with a search for lower electronic states, in x2c-TZVPPall (quadruple zeta from K on) with added diffuse functions, and with no counterpoise correction. Open shells are unrestricted, and so is a singlet where that lowers it. Each species has the spin that is lowest in ωB97M-V, which is the main method. ωB97M(2) is a double hybrid.", "CCSD(T)": "On restricted Hartree–Fock orbitals, in x2c-TZVPPall, plus MP2's change on going to x2c-QZVPPall with added diffuse functions. Hf to Hg instead have cc-pwCVTZ-PP and cc-pwCVQZ-PP, with core potentials. The valence is correlated, with any shells just under it, and the rest is frozen. It isn't extrapolated to a complete basis.", "thermal_terms": "An ideal gas at 1 bar, of rigid rotors with PBE0-D3(BJ)'s unscaled harmonic vibrations. The entropy of modes under about 100 cm⁻¹ is damped by Grimme's formula. Only one conformer counts, so entropies and free energies of floppy molecules are rough. All the methods share these terms, and the spin–orbit shift.", "charges_and_bond_orders": "Intrinsic charges and spin populations come from the DFT code's own form of intrinsic atomic orbitals, and bond orders are Wiberg–Mayer indices in similar orbitals.", "spin_orbit_coupling": "Only degenerate radicals' first-order lowering is counted, from their PBE0 orbitals, or for a free atom from the DFT code's built-in PBE atom."}, "check_against_measurements": "This kind of step is unchecked, as the check had no such case. On 16 measured enthalpies of reductive elimination (of H2, CH4, SiH4 or a halogen, mostly from groups 13 and 14), ωB97M-V is off by a mean of 11 kJ/mol (3.7%), and passes the marks that were set beforehand.", "check_of_the_search": "Of 139 random reactions that were searched again, with 2.5 times the effort and other random starts, 0 of 263 species and 2 of 32 saddles came out over 4 kJ/mol lower. The largest fall in a barrier was 41 kJ/mol (13%). The reaction enthalpies moved by a mean of 0.1 kJ/mol (0.04%). That leaves out 1 whose repeat hadn't ended.", "products_less_reactants": {"enthalpy_at_298_K_kJ_per_mol": {"ωB97M-V": 59.6, "PBE0-D3(BJ)": 71.0, "r²SCAN-D4": 66.4, "ωB97M(2)": 62.7, "CCSD(T)": 60.3}, "agreement": "The 5 values agree on its sign. They span 11 kJ/mol, or 19% of ωB97M-V's.", "its_parts_kJ_per_mol": {"ωB97M-V electronic energy": 69.9, "spin–orbit shift": 0.0, "PBE0-D3(BJ) zero-point energy": -12.7, "heating to 298 K": 2.4}, "PBE0-D3(BJ)_entropy_at_298_K_J_per_mol_K": 169, "ωB97M-V_Gibbs_energy_at_1_bar_kJ_per_mol": {"298 K": 9, "500 K": -27, "700 K": -64}, "D3(BJ)_dispersion's_part_of_PBE0's_value_kJ_per_mol": 7.6}, "barrier": {"path": "One step, in the reactant's spin, in which a hydrogen moves from the alkyl group's second carbon to the ligand's donor atom, whose bond to that group breaks. No other mechanism was searched, and one may be faster.", "search": "It's the lowest found in 40 tries with the learned potential OrbMol-v2, refined in PBE0-D3(BJ). Only the potential's own saddle, which lies close by, was followed downhill to both sides.", "check_against_measurements": "This kind of step is unchecked, as the check had no such case. A check on 9 measured activation energies (of β-hydride elimination from alkyls of B, Al and Ga, and of the decay of SiH4, Si2H6 and GeH4) missed its marks, as only 5 gave a saddle in PBE0. With ωB97M-V added for such saddles, 9 of the same cases give one, and ωB97M-V is off by a mean of 10 kJ/mol (6.3%), and most on Si2H6, whose saddle lies under its products. Its changes between like molecules are 83% off, and too few are clear for a verdict.", "from_the_separate_reactants_to_the_saddle_without_tunnelling": {"enthalpy_at_298_K_kJ_per_mol": {"ωB97M-V": 265.6, "PBE0-D3(BJ)": 261.9, "r²SCAN-D4": 258.0, "ωB97M(2)": 269.6, "CCSD(T)": 269.3}, "agreement": "The 5 values agree on its sign. They span 12 kJ/mol, or 4% of ωB97M-V's.", "its_parts_kJ_per_mol": {"ωB97M-V electronic energy": 282.8, "spin–orbit shift": 0.0, "PBE0-D3(BJ) zero-point energy": -17.6, "heating to 298 K": 0.5}, "PBE0-D3(BJ)_entropy_at_298_K_J_per_mol_K": 4, "ωB97M-V_Gibbs_energy_at_1_bar_kJ_per_mol": {"298 K": 265, "500 K": 264, "700 K": 264}, "D3(BJ)_dispersion's_part_of_PBE0's_value_kJ_per_mol": -1.0}, "saddle_in_PBE0-D3(BJ)": {"imaginary_wavenumber_cm⁻¹": 681, "breaking": [{"bond": "C–H", "length_Å": 1.701, "order": 0.28}, {"bond": "O–C", "length_Å": 1.574, "order": 0.71}], "forming": [{"bond": "O–H", "length_Å": 1.062, "order": 0.56}], "moving_hydrogen's_intrinsic_charge_e": 0.32, "centre's_intrinsic_charge_e": 1.83, "atoms_Å": "Ca 0.000 0.000 0.000; C -2.349 3.301 -0.876; C -2.015 2.078 -1.716; C -3.278 1.385 -2.204; O -1.224 1.194 -0.996; H -1.434 3.792 -0.540; H -2.940 4.026 -1.440; H -2.923 3.002 0.006; H -1.459 2.422 -2.603; H -3.897 2.056 -2.804; H -3.025 0.516 -2.813; H -3.870 1.045 -1.349; C 3.980 -1.128 -1.026; C 3.570 -0.851 0.397; C 3.633 -1.959 1.350; O 2.019 -0.584 0.378; H 3.659 -0.344 -1.715; H 3.558 -2.079 -1.358; H 5.068 -1.204 -1.082; H 3.966 0.103 0.754; H 4.025 -1.727 2.336; H 2.052 -1.413 1.041; H 3.990 -2.907 0.955"}}, "rates": {"method": "Transition-state theory for this one path, with no tunnelling or recrossing. It's capped where the step or its reverse would outrun the collisions of hard spheres 5 Å across. It's the forward rate alone, in the high-pressure limit, so a small molecule at a reactor's pressure can be far slower, and a surface far faster. The rates aren't checked against measurements, and an error of 10 kJ/mol changes one 8-fold at 300 °C. The methods share their entropies, whose error can be tenfold too, and isn't in the spread.", "200 °C": {"log10_of_the_rate_per_s": {"ωB97M-V": -16.2, "PBE0-D3(BJ)": -15.8, "r²SCAN-D4": -15.4, "ωB97M(2)": -16.6, "CCSD(T)": -16.6}, "spread_across_methods_in_powers_of_ten": 1.3, "in_ωB97M-V": {"set_by": "the saddle", "ΔH_kJ_per_mol": 266, "log10_of_the_prefactor_of_exp(−ΔH/RT)_per_s": 13.2}}, "300 °C": {"log10_of_the_rate_per_s": {"ωB97M-V": -11.0, "PBE0-D3(BJ)": -10.7, "r²SCAN-D4": -10.3, "ωB97M(2)": -11.4, "CCSD(T)": -11.4}, "spread_across_methods_in_powers_of_ten": 1.0, "in_ωB97M-V": {"set_by": "the saddle", "ΔH_kJ_per_mol": 266, "log10_of_the_prefactor_of_exp(−ΔH/RT)_per_s": 13.3}}, "400 °C": {"log10_of_the_rate_per_s": {"ωB97M-V": -7.4, "PBE0-D3(BJ)": -7.1, "r²SCAN-D4": -6.8, "ωB97M(2)": -7.7, "CCSD(T)": -7.7}, "spread_across_methods_in_powers_of_ten": 0.9, "in_ωB97M-V": {"set_by": "the saddle", "ΔH_kJ_per_mol": 267, "log10_of_the_prefactor_of_exp(−ΔH/RT)_per_s": 13.3}}}, "species": [{"species": "Ca(OiPr)2", "name": "diisopropoxocalcium", "formula": "C6H14CaO2", "spin": "singlet", "starts_relaxed": {"by the learned potential": 32, "by DFT, until clearly higher": 3}, "in_PBE0-D3(BJ)": {"bonds_to_the_centre": [{"ligand": "OiPr", "count": 2, "distances_Å": {"Ca–O": 2.025}, "bond_order": 0.35, "relaxed_force_constant_N_per_m": 234, "ligand's_intrinsic_charge_e": -0.95}], "angles_degrees": {"O–Ca–O": [169]}, "centre's_charge_e": {"intrinsic": 1.9, "Bader": 1.63}, "dipole_moment_D": 0.7, "highest_filled_level_eV": -6.55, "orbital_gap_eV": 5.25, "zero_point_energy_kJ_per_mol": 509.3, "entropy_at_298_K_J_per_mol_K": 489, "strongest_harmonic_infrared_bands_[cm⁻¹,km/mol]": [[559, 199], [1034, 249], [1215, 696], [2925, 170], [3110, 167]], "atoms_Å": "Ca 0.000 0.000 0.000; C -3.066 2.829 -0.003; C -2.681 1.810 -1.067; C -3.860 0.910 -1.407; O -1.594 1.061 -0.657; H -2.217 3.476 0.227; H -3.900 3.457 -0.326; H -3.361 2.313 0.916; H -2.420 2.372 -1.982; H -4.717 1.483 -1.771; H -3.577 0.190 -2.178; H -4.172 0.354 -0.518; C 3.755 -1.841 -0.136; C 3.000 -1.236 1.039; C 2.817 -2.260 2.151; O 1.779 -0.734 0.630; H 3.888 -1.097 -0.924; H 3.188 -2.680 -0.550; H 4.741 -2.207 0.162; H 3.620 -0.417 1.444; H 3.776 -2.638 2.515; H 2.282 -1.814 2.992; H 2.231 -3.107 1.784"}}, {"species": "Ca(OH)(OiPr)", "name": "hydroxo(isopropoxo)calcium", "formula": "C3H8CaO2", "spin": "singlet", "starts_relaxed": {"by the learned potential": 32, "by DFT, until clearly higher": 1}, "in_PBE0-D3(BJ)": {"bonds_to_the_centre": [{"ligand": "OH", "count": 1, "distances_Å": {"Ca–O": 2.021}, "bond_order": 0.37, "relaxed_force_constant_N_per_m": 240, "ligand's_intrinsic_charge_e": -0.96}, {"ligand": "OiPr", "count": 1, "distances_Å": {"Ca–O": 2.026}, "bond_order": 0.35, "relaxed_force_constant_N_per_m": 233, "ligand's_intrinsic_charge_e": -0.95}], "angles_degrees": {"O–Ca–O": [171]}, "centre's_charge_e": {"intrinsic": 1.91, "Bader": 1.64}, "dipole_moment_D": 0.88, "highest_filled_level_eV": -6.6, "orbital_gap_eV": 5.37, "zero_point_energy_kJ_per_mol": 287.3, "entropy_at_298_K_J_per_mol_K": 394, "strongest_harmonic_infrared_bands_[cm⁻¹,km/mol]": [[420, 272], [601, 363], [1036, 96], [1226, 305], [2924, 84]], "atoms_Å": "Ca 0.000 0.000 0.000; O 0.316 1.584 -1.215; H 0.430 2.330 -1.794; C 0.137 -3.367 2.520; C -1.043 -2.623 1.909; C -1.988 -2.125 2.994; O -0.606 -1.575 1.121; H 0.804 -3.728 1.734; H 0.705 -2.695 3.169; H -0.189 -4.225 3.115; H -1.603 -3.345 1.289; H -2.835 -1.601 2.546; H -2.375 -2.946 3.603; H -1.464 -1.427 3.653"}}, {"species": "propene", "name": "propene", "formula": "C3H6", "smiles": "C=CC", "spin": "singlet"}], "run_times": ["search over shapes, conformers and spins, with the learned potential OrbMol-v2, 3 runs (9 to 23 atoms): 18 to 75 s each on 4 vCPUs (AMD EPYC).", "PBE0-D3(BJ) relaxations and vibrations, in the DFT code, 2 runs (14 to 23 atoms): 89 to 292 s each on 8 vCPUs (AMD EPYC).", "single points in four functionals, with PBE0's charges and bond orders, in the DFT code, 3 runs (14 to 23 atoms): 72 to 416 s each on 8 vCPUs (AMD EPYC).", "PBE0-D3(BJ) relaxations and vibrations, in the DFT code (9 atoms): 12 s on 4 vCPUs (AMD EPYC).", "single points in four functionals, with PBE0's charges and bond orders, in the DFT code (9 atoms): 27 s on 4 vCPUs (AMD EPYC).", "CCSD(T) in a triple-zeta basis, and MP2 in a quadruple-zeta one, in the DFT code, 2 runs (23 atoms): 456 to 528 s each on 32 vCPUs (AMD EPYC).", "CCSD(T) in a triple-zeta basis, and MP2 in a quadruple-zeta one, in the DFT code (14 atoms): 74 s on 16 vCPUs (AMD EPYC).", "CCSD(T) in a triple-zeta basis, and MP2 in a quadruple-zeta one, in the DFT code (9 atoms): 7 s on 8 vCPUs (AMD EPYC).", "search for the saddle point, with the learned potential OrbMol-v2 (23 atoms): 568 s on 4 vCPUs (AMD EPYC).", "PBE0-D3(BJ) saddle search and vibrations, in the DFT code (23 atoms): 184 s on 8 vCPUs (AMD EPYC)."]}